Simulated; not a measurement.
{"formula": "Rb2BaPuO5", "space_group": "Immm", "property": "refractive index and optical absorption", "method": {"name": "r²SCAN by independent particles, moved to HSE06's gap, without excitons, local fields, phonons or spin–orbit coupling", "program": "dft", "known_error": "We have no test on magnets, and in our tests on 54 other crystals with direct gaps over 1.2 eV, it missed the refractive index measured below the gap by 3% on average."}, "notes": ["Spin–orbit coupling, which is left out, splits a partly filled f shell, and may change the gap and this spectrum markedly.", "The onsets share the error of HSE06's gap. We have no test on such magnets, and in our tests on four magnetic dioxides of actinides HSE06 missed the measured gap by 0.3 eV on average.", "The remaining notes are on the crystal's structure and ground state.", "A partly filled 5f shell has several states in r²SCAN, and a calculation can end in one that is up to 0.1 eV per atom above the lowest, with another gap and another ranking of the magnetic orders.", "r²SCAN puts the filled 5f levels of plutonium too high and the empty ones too low, so the real gap may be much wider than r²SCAN's, as it was by 1.5 to 2 eV in our tests of three dioxides.", "r²SCAN can choose the wrong magnetic order, or give one to a crystal that really has none."], "caution": "Some of these results are doubtful; see the notes after them.", "values": {"refractive_index_at_long_wavelengths": 1.89, "electronic_permittivity": 3.56, "refractive_index_at_589_nm": 1.93, "refractive_index_at_589_nm_by_polarisation": {"along a": 1.9, "along b": 1.96, "along c": 1.93}, "birefringence_at_long_wavelengths": 0.065, "birefringence_at_589_nm": 0.065, "abbe_number": 26, "onset_of_direct_absorption_at_1_per_μm_eV": 2.98, "onset_above_band_gap_eV": 0.26, "onset_of_direct_absorption_at_10_per_μm_eV": 4.28, "direct_absorption_at_589_nm_per_μm": 0, "efficiency_of_an_ideal_solar_cell_0.5_μm_thick_by_direct_absorption_percent": 0.9}, "structure": {"cell": {"a": 4.278, "b": 6.071, "c": 13.32}, "sites": [["Rb", "4i", 0, 0, 0.2805], ["Ba", "2b", 0, 0.5, 0.5], ["Pu", "2d", 0.5, 0, 0.5], ["O", "2c", 0.5, 0.5, 0], ["O", "8l", 0, 0.2585, 0.104]], "relaxed_in": "r²SCAN", "starting_structure": "a calculated one from the Alexandria database"}, "ground_state": {"method": "r²SCAN", "program": "dft", "energy_above_hull_meV_per_atom": 17, "magnetic_order": "antiferromagnetic"}, "notes_on_the_results": {"notes": ["Every transition is moved up by 1.84 eV, which makes the least direct gap 2.79 eV, as in HSE06. The band gap in HSE06 is 2.72 eV, and without phonons nothing is absorbed between the two.", "The transition across r²SCAN's least direct gap is forbidden or nearly so: its Kane energy 2|p|²/m is under 0.01 eV. No transition at that point up to 3.0 eV higher has a mean Kane energy of 1 eV.", "Some polarisation reaches 1 per μm at 2.96 eV, and each has done so by 4.01 eV. But they don't all reach it at once until 4.17 eV. By axis, it is first reached at 2.98 eV along a, 2.96 eV along b and 4.01 eV along c.", "Up to 10 eV, the mean ε₂, smoothed by 0.1 eV, has peaks of 1.7 at 5.1 eV, 4.7 at 7.1 eV, 4.8 at 7.8 eV and 3.2 at 9.5 eV.", "Sunlight (AM1.5G) offers 3.8 mA/cm² above the band gap of 2.72 eV, of which a film 500 nm thick on a mirror, with no reflection at its front, absorbs 0.4 by direct transitions. With only the radiative loss of a perfect absorber with that gap, a film's efficiency would be 0.9%. That is as uncertain as the absorption near the edge.", "The shift exceeds the gap that it corrects, so the strength of the absorption near the edge is uncertain. Where that absorption is strong, the index is uncertain too, even at long wavelengths. In a magnet one shift for all transitions is crude, and those within an ion's own shell, which colour many such crystals, are missing. With Pu, spin–orbit coupling could lower the edge by anything from almost nothing to about 1.2 eV, and no value from this spectrum is corrected for that. If p, d or f levels of Pu form a band edge, spin–orbit coupling mixes them, which can brighten a weak or forbidden transition, though not one that parity forbids, and can shrink the spread between polarisations. r²SCAN misplaces the f levels of Pu, so the transitions from or to them are unreliable.", "The remaining notes are on the crystal's structure and ground state.", "The ground state's moments on plutonium are the spins alone, without the orbital moments that spin–orbit coupling brings. The real moments on plutonium, and their order, may be quite different, or they may vanish."]}, "run_times": {"this_property": ["HSE06 single point with band energies, 2 runs (18 atoms, 3×3×3 k-mesh, bands at 5 k-points, spin-polarised): 5.6 to 16 min each on 16 vCPUs (Intel Xeon).", "PBEsol+U single point, 2 runs (18 atoms, 8 k-points, spin-polarised): 11 to 17 s each on 4 vCPUs (Intel Xeon).", "PBEsol+U search for the lowest filling of the orbitals (18 atoms, 8 k-points, spin-polarised, light settings): 1.7 min on 4 vCPUs (Intel Xeon).", "r²SCAN single point with independent-particle optics, 2 runs (18 atoms, 120 k-points, spin-polarised): 43 s (1 k-point for the optics, 60 empty bands) and 9.9 min (102 empty bands, k·p interpolation between the k-points) on 16 vCPUs (Intel Xeon).", "Together these used 8.9 vCPU-hours."]}}